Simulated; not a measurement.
{"series": "Guests in place of Al at 0.0 and 4.9 Å in Al₃Sc(111)", "what_changes": "the guest", "about": "These values are gathered from the members' own records, and the series may have further members that aren't given here. A pair of members is compared in the methods that have both. The methods disagree on it if two put it in opposite orders, each by more than any stated margin, and it's otherwise too close to tell if one is within that margin. Signs are counted likewise. A percentage is null where the mean size is within the margin. Agreement between methods doesn't show that they're right.", "quantities": [{"quantity": "the formation energy at the inner site, in eV", "methods_and_checks": ["Plane-wave PAW DFT in VASP 6.6.1, with its usual datasets at 450 eV. rev-vdW-DF2 made the structures, from the proposals of the learned potential PET-MAD. RPBE, BEEF-vdW and r²SCAN+rVV10 are single points on those, with all lengths scaled to each one's own lattice. The face is an ideal one, in a small cell with no other defect, and energies are electronic unless they say otherwise. The outer site is that element's outermost, and the inner one the deepest that was calculated on the same sublattice, each with its depth under the face's outermost atoms. B, C, N, O, P, S, the halogens, Ga, As, In and Sb are counted from their hydrides less H2, H from H2, Mn from its free atom, and the rest from their solids. Our check against measurements, mostly quoted ones, had only lone atoms in pure metals, with no halogen and only two on a lattice site. It added the interstitials' zero-point energies. For the deepest H's energy against the enthalpy of solution in the bulk, in 14 cases (H), rev-vdW-DF2 was off by a mean 0.11 eV (24% of their mean size), and by 21% in the changes between them, which met our mark. The first figure is 42% in RPBE, 52% in BEEF-vdW and 23% in r²SCAN+rVV10. For the face's state against the deepest, beside the enthalpy of segregation, in 15 cases (C, S, Si and H), rev-vdW-DF2 was off by a mean 0.29 eV (23% of their mean size), and by 56% in the changes between them, which missed our mark. The first figure is 25% in RPBE, 25% in BEEF-vdW and 30% in r²SCAN+rVV10. Those on a lattice site were off by 0.70 eV (50%) and 0.75 eV (79%), against measurements that we had marked beforehand as weak."], "members": [{"member": "H", "note": "At 0.0 Å the guest lies 2.4 Å off the site, at the side of the vacancy, whose own cost these energies include. At 4.9 Å the guest lies 1.4 Å off the site, at the side of the vacancy, whose own cost these energies include. The state at 0.0 Å isn't the lowest that was found. A structure with the guest over 2.4 Å from the site lies 0.05 eV lower, in rev-vdW-DF2 on the structures' mesh, and such structures weren't sought for themselves. The state at 2.5 Å isn't the lowest that was found. A structure with the guest over 2.4 Å from the site lies 0.12 eV lower, in rev-vdW-DF2 on the structures' mesh, and such structures weren't sought for themselves.", "rev-vdW-DF2": 1.56, "RPBE": 1.65, "BEEF-vdW": 1.79, "r²SCAN+rVV10": 1.68}, {"member": "B", "note": "At 0.0 Å the guest lies 0.9 Å off the site, beside or over the vacancy, rather than in it."}, {"member": "C", "note": "At 0.0 Å the guest lies 2.2 Å off the site, beside or over the vacancy, rather than in it. At 4.9 Å the guest lies 2.2 Å off the site, beside or over the vacancy, rather than in it. The state at 0.0 Å may be a magnet, as its test with spin gave no usable energy.", "rev-vdW-DF2": 3.22, "RPBE": 3.56, "BEEF-vdW": 3.5, "r²SCAN+rVV10": 3.55}, {"member": "N", "note": "At 0.0 Å the guest lies 2.3 Å off the site, beside or over the vacancy, rather than in it. At 4.9 Å the guest lies 2.3 Å off the site, beside or over the vacancy, rather than in it."}, {"member": "O", "note": "At 0.0 Å the guest lies 1.5 Å off the site, beside or over the vacancy, rather than in it. At 4.9 Å the guest lies 2.3 Å off the site, beside or over the vacancy, rather than in it. The state at 0.0 Å isn't the lowest that was found. A structure with one of the film's atoms moved by over 1.5 Å lies 0.35 eV lower, in rev-vdW-DF2 on the structures' mesh, and such structures weren't sought for themselves. The state at 2.5 Å isn't the lowest that was found. A structure with the guest over 2.4 Å from the site lies 0.86 eV lower, in rev-vdW-DF2 on the structures' mesh, and such structures weren't sought for themselves.", "RPBE": 0.8}, {"member": "F", "note": "At 0.0 Å the guest lies 2.4 Å off the site, beside or over the vacancy, rather than in it. At 4.9 Å the guest lies 1.3 Å off the site, beside or over the vacancy, rather than in it."}, {"member": "Mg", "BEEF-vdW": 0.6}, {"member": "Si", "rev-vdW-DF2": 0.1}, {"member": "P", "BEEF-vdW": -0.1}, {"member": "S", "note": "The state at 0.0 Å isn't the lowest that was found. A structure with the guest over 2.4 Å from the site lies 0.09 eV lower, in rev-vdW-DF2 on the structures' mesh, and such structures weren't sought for themselves.", "rev-vdW-DF2": -0.04}, {"member": "Cl", "rev-vdW-DF2": 1.45, "RPBE": 2.09, "BEEF-vdW": 1.84, "r²SCAN+rVV10": 1.85}, {"member": "Sc"}, {"member": "Ti", "note": "The state at 0.0 Å wasn't fully relaxed, and has a force of 0.08 eV/Å. The state at 0.0 Å is 0.04 eV lower with spin in rev-vdW-DF2, with a moment of 1.7 μB. Every method's energy includes that gain, and the structure wasn't relaxed with it.", "RPBE": 0.8, "BEEF-vdW": 0.84}, {"member": "Ni", "note": "At 0.0 Å the guest lies 2.0 Å off the site, beside or over the vacancy, rather than in it.", "rev-vdW-DF2": 0.03, "RPBE": -0.03, "BEEF-vdW": -0.03}, {"member": "Cu", "rev-vdW-DF2": 0.3}, {"member": "Zn"}, {"member": "Ga", "rev-vdW-DF2": -1.59, "RPBE": -1.24, "BEEF-vdW": -1.4, "r²SCAN+rVV10": -1.67}, {"member": "Ge", "rev-vdW-DF2": 0.0, "RPBE": 0.07, "r²SCAN+rVV10": 0.04}, {"member": "As", "note": "The state at 0.0 Å may be a magnet, as its test with spin gave no usable energy."}, {"member": "Br", "note": "At 0.0 Å the guest lies 1.0 Å off the site, beside or over the vacancy, rather than in it. The state at 0.0 Å isn't the lowest that was found. A structure with the guest over 2.4 Å from the site lies 0.22 eV lower, in rev-vdW-DF2 on the structures' mesh, and such structures weren't sought for themselves. The state at 2.5 Å isn't the lowest that was found. A structure with the guest over 2.4 Å from the site lies 1.28 eV lower, in rev-vdW-DF2 on the structures' mesh, and such structures weren't sought for themselves.", "rev-vdW-DF2": 1.53, "RPBE": 2.2, "BEEF-vdW": 1.98, "r²SCAN+rVV10": 1.96}, {"member": "Zr", "rev-vdW-DF2": 1.09, "RPBE": 1.03, "BEEF-vdW": 1.12, "r²SCAN+rVV10": 1.2}, {"member": "Nb", "rev-vdW-DF2": 1.18, "RPBE": 1.08, "r²SCAN+rVV10": 1.22}, {"member": "Mo", "rev-vdW-DF2": 1.07, "BEEF-vdW": 1.0, "r²SCAN+rVV10": 1.1}, {"member": "Ru", "note": "At 0.0 Å the guest lies 2.0 Å off the site, beside or over the vacancy, rather than in it.", "rev-vdW-DF2": -0.08}, {"member": "Rh", "note": "At 0.0 Å the guest lies 2.0 Å off the site, beside or over the vacancy, rather than in it."}, {"member": "Pd"}, {"member": "Ag"}, {"member": "In", "rev-vdW-DF2": -1.7, "RPBE": -1.22, "BEEF-vdW": -1.43, "r²SCAN+rVV10": -1.72}, {"member": "Sb", "RPBE": -0.49, "BEEF-vdW": -0.73, "r²SCAN+rVV10": -0.9}, {"member": "I", "note": "At 0.0 Å the guest lies 1.3 Å off the site, beside or over the vacancy, rather than in it. The state at 2.5 Å isn't the lowest that was found. A structure with the guest over 2.4 Å from the site lies 1.67 eV lower, in rev-vdW-DF2 on the structures' mesh, and such structures weren't sought for themselves.", "rev-vdW-DF2": 1.87, "RPBE": 2.58, "BEEF-vdW": 2.37, "r²SCAN+rVV10": 2.3}, {"member": "Hf", "rev-vdW-DF2": 1.18, "RPBE": 1.12, "BEEF-vdW": 1.2, "r²SCAN+rVV10": 1.28}, {"member": "Ta", "rev-vdW-DF2": 1.4, "BEEF-vdW": 1.38, "r²SCAN+rVV10": 1.46}, {"member": "W", "rev-vdW-DF2": 1.49, "RPBE": 1.42, "BEEF-vdW": 1.47, "r²SCAN+rVV10": 1.58}, {"member": "Ir"}]}, {"quantity": "the energy at the outer site over that at the inner, in eV", "methods_and_checks": ["Plane-wave PAW DFT in VASP 6.6.1, with its usual datasets at 450 eV. rev-vdW-DF2 made the structures, from the proposals of the learned potential PET-MAD. RPBE, BEEF-vdW and r²SCAN+rVV10 are single points on those, with all lengths scaled to each one's own lattice. The face is an ideal one, in a small cell with no other defect, and energies are electronic unless they say otherwise. The outer site is that element's outermost, and the inner one the deepest that was calculated on the same sublattice, each with its depth under the face's outermost atoms. B, C, N, O, P, S, the halogens, Ga, As, In and Sb are counted from their hydrides less H2, H from H2, Mn from its free atom, and the rest from their solids. Our check against measurements, mostly quoted ones, had only lone atoms in pure metals, with no halogen and only two on a lattice site. It added the interstitials' zero-point energies. For the deepest H's energy against the enthalpy of solution in the bulk, in 14 cases (H), rev-vdW-DF2 was off by a mean 0.11 eV (24% of their mean size), and by 21% in the changes between them, which met our mark. The first figure is 42% in RPBE, 52% in BEEF-vdW and 23% in r²SCAN+rVV10. For the face's state against the deepest, beside the enthalpy of segregation, in 15 cases (C, S, Si and H), rev-vdW-DF2 was off by a mean 0.29 eV (23% of their mean size), and by 56% in the changes between them, which missed our mark. The first figure is 25% in RPBE, 25% in BEEF-vdW and 30% in r²SCAN+rVV10. Those on a lattice site were off by 0.70 eV (50%) and 0.75 eV (79%), against measurements that we had marked beforehand as weak."], "members": [{"member": "H", "note": "At 0.0 Å the guest lies 2.4 Å off the site, at the side of the vacancy, whose own cost these energies include. At 4.9 Å the guest lies 1.4 Å off the site, at the side of the vacancy, whose own cost these energies include. The state at 0.0 Å isn't the lowest that was found. A structure with the guest over 2.4 Å from the site lies 0.05 eV lower, in rev-vdW-DF2 on the structures' mesh, and such structures weren't sought for themselves. The state at 2.5 Å isn't the lowest that was found. A structure with the guest over 2.4 Å from the site lies 0.12 eV lower, in rev-vdW-DF2 on the structures' mesh, and such structures weren't sought for themselves.", "RPBE": -0.85, "BEEF-vdW": -1.03, "r²SCAN+rVV10": -0.99}, {"member": "B", "note": "At 0.0 Å the guest lies 0.9 Å off the site, beside or over the vacancy, rather than in it.", "rev-vdW-DF2": -0.24, "RPBE": -0.29, "BEEF-vdW": -0.34, "r²SCAN+rVV10": -0.37}, {"member": "C", "note": "At 0.0 Å the guest lies 2.2 Å off the site, beside or over the vacancy, rather than in it. At 4.9 Å the guest lies 2.2 Å off the site, beside or over the vacancy, rather than in it. The state at 0.0 Å may be a magnet, as its test with spin gave no usable energy.", "r²SCAN+rVV10": -0.74}, {"member": "N", "note": "At 0.0 Å the guest lies 2.3 Å off the site, beside or over the vacancy, rather than in it. At 4.9 Å the guest lies 2.3 Å off the site, beside or over the vacancy, rather than in it.", "rev-vdW-DF2": -0.51, "RPBE": -0.47, "BEEF-vdW": -0.63, "r²SCAN+rVV10": -0.61}, {"member": "O", "note": "At 0.0 Å the guest lies 1.5 Å off the site, beside or over the vacancy, rather than in it. At 4.9 Å the guest lies 2.3 Å off the site, beside or over the vacancy, rather than in it. The state at 0.0 Å isn't the lowest that was found. A structure with one of the film's atoms moved by over 1.5 Å lies 0.35 eV lower, in rev-vdW-DF2 on the structures' mesh, and such structures weren't sought for themselves. The state at 2.5 Å isn't the lowest that was found. A structure with the guest over 2.4 Å from the site lies 0.86 eV lower, in rev-vdW-DF2 on the structures' mesh, and such structures weren't sought for themselves.", "rev-vdW-DF2": -0.76, "BEEF-vdW": -1.0}, {"member": "F", "note": "At 0.0 Å the guest lies 2.4 Å off the site, beside or over the vacancy, rather than in it. At 4.9 Å the guest lies 1.3 Å off the site, beside or over the vacancy, rather than in it.", "rev-vdW-DF2": -1.99, "RPBE": -2.1, "BEEF-vdW": -2.22, "r²SCAN+rVV10": -2.22}, {"member": "Mg", "BEEF-vdW": -0.2}, {"member": "Si", "rev-vdW-DF2": -0.27, "RPBE": -0.29}, {"member": "P", "rev-vdW-DF2": -0.67, "RPBE": -0.71, "BEEF-vdW": -0.77, "r²SCAN+rVV10": -0.8}, {"member": "S", "note": "The state at 0.0 Å isn't the lowest that was found. A structure with the guest over 2.4 Å from the site lies 0.09 eV lower, in rev-vdW-DF2 on the structures' mesh, and such structures weren't sought for themselves.", "rev-vdW-DF2": -1.18, "BEEF-vdW": -1.35, "r²SCAN+rVV10": -1.41}, {"member": "Sc", "rev-vdW-DF2": -0.43, "RPBE": -0.46, "BEEF-vdW": -0.51}, {"member": "Ti", "note": "The state at 0.0 Å wasn't fully relaxed, and has a force of 0.08 eV/Å. The state at 0.0 Å is 0.04 eV lower with spin in rev-vdW-DF2, with a moment of 1.7 μB. Every method's energy includes that gain, and the structure wasn't relaxed with it.", "BEEF-vdW": 0.1, "r²SCAN+rVV10": 0.11}, {"member": "Ni", "note": "At 0.0 Å the guest lies 2.0 Å off the site, beside or over the vacancy, rather than in it.", "RPBE": 0.27}, {"member": "Cu", "RPBE": 0.26, "BEEF-vdW": 0.22, "r²SCAN+rVV10": 0.3}, {"member": "Zn", "RPBE": 0.11, "BEEF-vdW": 0.08, "r²SCAN+rVV10": 0.2}, {"member": "Ga", "BEEF-vdW": -0.23, "r²SCAN+rVV10": -0.11}, {"member": "Ge", "rev-vdW-DF2": -0.5, "RPBE": -0.54, "BEEF-vdW": -0.6, "r²SCAN+rVV10": -0.54}, {"member": "As", "note": "The state at 0.0 Å may be a magnet, as its test with spin gave no usable energy.", "BEEF-vdW": -0.99, "r²SCAN+rVV10": -1.0}, {"member": "Br", "note": "At 0.0 Å the guest lies 1.0 Å off the site, beside or over the vacancy, rather than in it. The state at 0.0 Å isn't the lowest that was found. A structure with the guest over 2.4 Å from the site lies 0.22 eV lower, in rev-vdW-DF2 on the structures' mesh, and such structures weren't sought for themselves. The state at 2.5 Å isn't the lowest that was found. A structure with the guest over 2.4 Å from the site lies 1.28 eV lower, in rev-vdW-DF2 on the structures' mesh, and such structures weren't sought for themselves.", "rev-vdW-DF2": -2.28, "RPBE": -2.44, "BEEF-vdW": -2.58, "r²SCAN+rVV10": -2.61}, {"member": "Zr", "rev-vdW-DF2": -0.22, "RPBE": -0.26}, {"member": "Nb", "rev-vdW-DF2": 0.43, "r²SCAN+rVV10": 0.34}, {"member": "Mo", "rev-vdW-DF2": 0.69}, {"member": "Ru", "note": "At 0.0 Å the guest lies 2.0 Å off the site, beside or over the vacancy, rather than in it.", "rev-vdW-DF2": 0.44, "r²SCAN+rVV10": 0.26}, {"member": "Rh", "note": "At 0.0 Å the guest lies 2.0 Å off the site, beside or over the vacancy, rather than in it.", "RPBE": 0.26, "BEEF-vdW": 0.34, "r²SCAN+rVV10": 0.23}, {"member": "Pd", "rev-vdW-DF2": 0.35, "BEEF-vdW": 0.21}, {"member": "Ag", "RPBE": 0.05, "BEEF-vdW": 0.0}, {"member": "In", "RPBE": -0.68, "BEEF-vdW": -0.74}, {"member": "Sb", "rev-vdW-DF2": -1.36, "RPBE": -1.4, "BEEF-vdW": -1.48, "r²SCAN+rVV10": -1.5}, {"member": "I", "note": "At 0.0 Å the guest lies 1.3 Å off the site, beside or over the vacancy, rather than in it. The state at 2.5 Å isn't the lowest that was found. A structure with the guest over 2.4 Å from the site lies 1.67 eV lower, in rev-vdW-DF2 on the structures' mesh, and such structures weren't sought for themselves.", "rev-vdW-DF2": -2.86, "RPBE": -3.02, "BEEF-vdW": -3.16, "r²SCAN+rVV10": -3.2}, {"member": "Hf", "rev-vdW-DF2": -0.02, "RPBE": -0.07, "BEEF-vdW": -0.1}, {"member": "Ta", "RPBE": 0.51, "BEEF-vdW": 0.49, "r²SCAN+rVV10": 0.51}, {"member": "W", "RPBE": 0.79}, {"member": "Ir", "rev-vdW-DF2": 0.5, "r²SCAN+rVV10": 0.5}]}]}